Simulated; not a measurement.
{"formula": "CeAc2N3", "space_group": "Cmc2_1", "property": "magnetic ground state among collinear orders", "method": {"name": "r²SCAN", "program": "dft", "known_error": "On compounds of Ce, Yb and the actinides in our tests, it told rightly whether a magnet has a net moment or is an antiferromagnet in 29 of 41, and gave moments to 30 of 43 that have no magnetic order."}, "notes": ["The moments are spins alone, and a site's is that within a sphere whose radius is about 0.4 of its atom's shortest bond.", "The values with spin–orbit coupling rest on a further run, with no atom moved and the spins started along c. All the others leave it out. A small change in Ce's spin doesn't show that the coupling matters little.", "r²SCAN leaves the 4f electron of trivalent Ce at the Fermi level, which can make an insulator a metal. A partly filled 4f shell has several states in r²SCAN, and a calculation can end in one that is up to 0.1 eV per atom above the lowest.", "Beside the open 4f shell of trivalent Ce, Eu or Yb, the gap in r²SCAN usually opens at the 4f levels, and was 4 to 8 times too narrow in our tests on five oxides.", "The moment on Ce is the spin alone, without the orbital moment, which opposes the spin and is usually larger."], "caution": "Some of these results are doubtful; see the notes after them.", "values": {"magnetic_order": "antiferromagnetic", "kind_of_order_is_decided_in_this_method": false, "net_moment_μB_per_formula_unit": 0.0, "site_moments_μB": {"Ce": [0.7, -0.7]}, "with_spin_orbit": {"sizes_of_spin_moments_μB": {"Ce": 0.69}}, "without_it_on_the_same_k_points": {"sizes_of_spin_moments_μB": {"Ce": 0.7}}, "list_of_orders": [{"order": "the ground state's order (spins opposed in all of the Ce–Ce pairs at 3.90 Å, all at 5.75 Å, all at 7.10 Å and none at 7.22 Å)", "energy_meV_per_magnetic_atom": -10.0}, {"order": "spins opposed in all of the Ce–Ce pairs at 3.90 Å, all at 5.75 Å, none at 7.10 Å and all at 7.22 Å", "energy_meV_per_magnetic_atom": -9.2}, {"order": "spins opposed in all of the Ce–Ce pairs at 3.90 Å, none at 5.75 Å, half at 7.10 Å and half at 7.22 Å", "energy_meV_per_magnetic_atom": -5.5}, {"order": "spins opposed in half of the Ce–Ce pairs at 3.90 Å, half at 5.75 Å, half at 7.10 Å and none at 7.22 Å", "energy_meV_per_magnetic_atom": -1.9}, {"order": "parallel spins", "energy_meV_per_magnetic_atom": 0}]}, "structure": {"cell": {"a": 12.521, "b": 7.184, "c": 6.226}, "sites": [["Ce", "4a", 0, 0.1637, 0], ["Ac", "8b", 0.1636, 0.3284, 0.5009], ["N", "4a", 0, 0.1463, 0.6241], ["N", "8b", 0.1586, 0.3257, 0.0873]], "relaxed_in": "r²SCAN", "starting_structure": "a calculated one from the Alexandria database"}, "ground_state": {"method": "r²SCAN", "program": "dft", "energy_above_hull_meV_per_atom": 47}, "notes_on_the_results": {"notes": ["By their coarse meshes of k-points, the list's energies can be several meV off.", "The magnetic order is undecided, since the states that were compared may fill their orbitals differently. The values are for the one that ends lowest. Spins are opposed in all of the Ce–Ce pairs at 3.90 Å. The spins form alternating (001) layers, 3.1 Å apart.", "This is the lowest state found from ten collinear starts. The list's distances and energies, per Ce, are from rougher runs with fewer k-points, on the structure relaxed from parallel spins. With the full k-points, and relaxed only where that promised a gain, this state lies 10.4 meV per Ce below parallel spins. Relaxing this order promised next to no gain, so its structure is the one to which the parallel start relaxed. The list leaves out further states, from +0.1 up. In the list, the state at 0 is a metal.", "In our runs on such 4f spins, the parallel order and the best opposed one mostly lie within a few meV, so a difference this large probably comes from another filling of the 4f orbitals. So the order is in doubt."]}}